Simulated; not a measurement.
{"formula": "Ti7VN8", "space_group": "Fm-3m", "property": "barrier to an atom's migration", "of": {"atom": "N", "mechanism": "vacancy", "path": "the easiest"}, "method": {"name": "r²SCAN in a supercell, on paths from nudged elastic bands in the learned potential PET-OMat", "program": "The DFT code, with UPET 0.3.1 and ASE 3.30 for the paths"}, "notes": ["The barrier is the least energy, above the lowest form of one isolated vacancy, at which the hops that were found join into an endless path. The energy to make the vacancy, its binding to other defects, and zero-point motion are left out.", "The supercell has 64 atoms and repeats every 8.5 Å, with the crystal's lattice held. The vacancy is neutral, since the crystal is a metal.", "The potential's own values and the size corrections come from structures that the learned potential PET-OMat relaxed and DFT didn't. The potential was trained on PBE.", "Each energy has its own size correction, for the strain between the defect and its periodic copies, which the potential finds in a cell of 256 atoms.", "An element's sites are numbered in the order in which the structure lists them.", "Fixed settings of the search for hops, unless a run says otherwise: BFGS relaxes the defect's forms to 0.015 eV/Å or for 150 steps, whichever comes first. A band starts with 5 to 9 images between its ends, and has springs of 1 eV/Å² and the improved tangent. FIRE moves it to 0.3 eV/Å or for 25 steps, and then, with its top image climbing and looser limits for the others, to 0.04 eV/Å or for 80 steps. A band that passes a resting place is split there. A top image that hasn't settled is then moved on its own, by BFGS. A hop is given up if its ends relax to other places, if over 0.12 eV/Å is left on its top image, or if an atom jumps over 2.2 Å between images. In a larger cell BFGS relaxes each form and saddle to 0.01 eV/Å or for 110 steps, with a saddle kept from moving along its band. Any band still running 120 minutes into the search is stopped, and so is any relaxation at 180 minutes.", "Fixed settings of DFT's correction of a hop: it takes up to 10 quasi-Newton steps, which start from the potential's force constants and move no atom over 0.2 Å. They end once the next is predicted to change the energy by under 0.02 eV, or 0.06 after the last that is allowed, and that change is added. A saddle whose first forces reach 0.15 eV/Å (rms) is also tested by a step off it, if any step is left.", "The remaining notes are on the crystal's structure and ground state.", "r²SCAN can give a metal moments that are too large, or that the real one lacks, and can choose the wrong order."], "caution": "Some of these results are doubtful; see the notes after them.", "structure": {"cell": {"a": 8.452}, "sites": [["Ti", "4a", 0, 0, 0], ["Ti", "24d", 0, 0.25, 0.25], ["V", "4b", 0.5, 0.5, 0.5], ["N", "8c", 0.25, 0.25, 0.25], ["N", "24e", 0.249, 0, 0]], "relaxed_in": "r²SCAN", "starting_structure": "an ordered model of a disordered alloy, made by putting other elements into a structure from the Materials Project or the Crystallography Open Database and relaxing it with the learned potential PET-OMat"}, "values": {"barrier_eV": 3.38, "path_crosses_the_crystal": "in all three directions", "hops_calculated_in_DFT": [{"between": "N2 and N2", "length_Å": 3.0, "direction": "along ⟨110⟩", "saddle_above_the_lowest_form_eV": 3.38}, {"between": "N2 and N2", "length_Å": 2.98, "direction": "along ⟨110⟩", "saddle_above_the_lowest_form_eV": 3.38}], "neighbours_of_the_moving_atom": {"at_the_limiting_saddle": "4 Ti at 1.81 to 2.09 Å and 2 N at 2.40 Å", "nearest_other_atom_there": "N at 2.92 Å", "nearest_Ti_there_had_they_not_moved": "1.55 to 2.23 Å", "nearest_Ti_when_it_is_on_its_lattice_site": "5 at 2.11 Å"}, "size_correction_in_the_barrier_eV": -0.15, "by_the_learned_potential_alone": {"barrier_eV": 3.12, "energies_along_the_limiting_hop_without_size_correction_eV": [0.0, 1.08, 2.75, 3.26, 2.69, 1.03, 0.01], "limiting_hop_bows_by_Å": 0.4}}, "ground_state": {"method": "r²SCAN", "program": "dft", "energy_above_hull_meV_per_atom": 5, "magnetic_order": "ferrimagnetic"}, "notes_on_the_results": {"notes": ["As the potential relaxes it, without DFT, the vacancy is lowest at N2. It is 0.34 eV higher at N1.", "The supercell's net moment is 5.1 μB with the vacancy at rest, and 4.2 at the saddle. Each was started from one pattern of spins, and other states of the spins or orbitals, which weren't searched, could shift the barrier.", "On the potential's vacancy and saddle, r²SCAN found forces of 0.16 eV/Å (rms). Relaxing them in r²SCAN moved atoms by up to 0.10 Å. That took 2 steps for the vacancy and 3 steps for the saddle.", "The potential's own barrier is rough, as any over 3 eV is, since a potential learns few cells that are so squeezed. PET-OMat takes no spins as input, and learned mostly from parallel ones.", "In the supercell the potential has 3.26 eV for the saddle that limits its own easiest path, and on the same structures, with no atom moved, a second potential, MACE-MPA-0, has 3.12 eV.", "The search follows a limited number of forms and hops, and can miss a lower path. Of 7 candidate hops, 3 were followed to a saddle."]}, "run_times": {"this_property": ["The learned potential PET-OMat, relaxations and nudged elastic bands for a vacancy's hops (63 atoms, at least 3 paths, minima and saddles relaxed again with 255 atoms): 1.7 min on 16 vCPUs (Intel Xeon).", "The learned potential PET-OMat, finite-difference Hessian to precondition DFT's steps, 3 runs (63 atoms): 35 to 37 s each on 4 vCPUs (AMD EPYC), summing to 1.8 min.", "r²SCAN single point, 10 runs (63 atoms, 5×5×5 k-mesh, spin-polarised): 98 s to 4.8 min each on 16 vCPUs (AMD EPYC), summing to 28 min.", "Together these used 8.0 vCPU-hours."]}}